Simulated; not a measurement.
{"property": "hyperfine couplings of a paramagnetic defect, as ESR and ENDOR would see them", "host": "4H-SiC", "formula": "SiC", "defect": "C on a site of Si next to Cl on a site of C", "symbol": "C_Si–Cl_C", "charge": 2, "spin_S": "1/2", "lies_on": "the hexagonal site of Si and the quasi-cubic site of C", "method": "Every coupling is calculated by DFT, and not measured, in the plane-wave PAW program VASP 6.6.1 (a patched build), with the tensors as in Szász, Hornos, Marsman and Gali (Phys. Rev. B 88, 075202). Each is under its method's name: the screened hybrid HSE06; DD-PBE0, an unscreened hybrid with a share of 1/ε∞ = 0.151 of exact exchange (with ε∞ from r²SCAN in our DFT code); the meta-GGA r²SCAN; or the GGA PBEsol. With less exact exchange a trapped carrier tends to spread further. The cell has 160 sites, on r²SCAN's lattice from our DFT code, with the Γ point alone, a cutoff of 400 eV and the PAW files C, Cl_GW and Si_GW. The starting structure and the spin came from an earlier search over sites, shapes and spins, in r²SCAN and HSE06 in our DFT code. HSE06 relaxed it at that spin, aiming at forces under 0.05 eV/Å. Each method was then made self-consistent at that one structure and spin, from HSE06's orbitals. To show the one k-point's error, which is probably smaller in the hybrids, PBEsol was also run on a 2×2×2 Monkhorst–Pack mesh. The contact term includes VASP's perturbative term for the core's polarisation at C, which VASP finds with a GGA's potential in every method. It leaves out the frozen core's polarisation at Cl and Si. The calculation is scalar-relativistic, with no spin–orbit coupling, and so has no g shift and no orbital term. It has no vibrations either. Nuclear spins, moments and abundances are from EasySpin's table, after Stone (IAEA INDC(NDS)-0658 and 0650).", "lab_check": "For nuclei other than transition-metal guests' own, the method passed its check against 73 measured couplings of 45 centres: HSE06's median error in a coupling's size was 7%, with 65 within 30%. DD-PBE0's was 7%, r²SCAN's 10% and PBEsol's 19%. HSE06's median error in 16 measured quadrupole couplings' sizes was 8%, and 58 of 71 centres had the point group of their source's model. Signs weren't checked, and many of the measured values were read from abstracts or from others' tables. Another 8 measured centres have no finished calculation.", "known_error": "In tests in HSE06 on a few centres, the largest coupling of the atom with the most spin changed by up to 7% in a cell twice as large (5 centres, in SiC, AlN, Si₃N₄ and HfO₂), by up to 3% with a higher cutoff and finer grids (9 centres), and by under 1% when relaxed further (10). In the first two of those tests, weaker couplings changed by up to 11% and 6%. All of those were at the Γ point. For five more centres in smaller cells of InGaZnO₄, In₂O₃ and ZnO, three of them at a mean-value point, the higher cutoff and finer grids changed none by over 4%. In narrower gaps the spin reaches further, and the errors are larger: for Se⁺ in Si, in PBEsol, 512 sites on a mesh changed the nearest Si's coupling by about 20%, and a weaker one by over a factor of two. Each PAW file was tested on a few small radicals or free ions, against all-electron X2C in PySCF in the same functional, with the coupling's operator by our own code. Each isotope below has VASP's error in a for the worst test with s-like spin, and for the worst with pure p or d spin, whose a comes from polarisation alone, where there was such a test. Those errors are percentages of the all-electron HSE06 value, and a positive one lies on the side away from zero. With p or d spin, much of r²SCAN's and PBEsol's difference from HSE06 in a is this error in the core's treatment, so b and the atoms' spins compare the functionals more fairly. The field gradients weren't tested in that way. Quadrupole couplings of B, Zn, Ga, Ge and In may be somewhat off. Searching 61 defects again, with three times the random moves, found a lower state at 7 of their 183 stable charges (4%).", "definitions": "Couplings are for H = S·A·I, with the state's whole spin S, and include the sign of the isotope's magnetic moment. The isotropic part a is the contact term. The axial part b is half of the dipolar principal value of largest size, so an axial tensor has a + 2b along its axis and a − b across it. At g = 2, 28.0 MHz splits a line by 1 mT. Vzz is the electric field gradient's principal value of largest size, and η is |Vxx − Vyy|/|Vzz|. In the methods other than HSE06, b and Vzz are from the principal values whose axes lie nearest to HSE06's. An atom's spin is the net spin, in electrons, of all the space that is nearer to it than to any other atom, so a vacancy's is shared among its neighbours. The parts by angular momentum are those within its PAW sphere, which misses much of a diffuse orbital and can take in some of a neighbour's. Places are in Å from the defect's middle. They and the axes are in the Cartesian frame of the primitive cell below. A small v is a vacancy.", "structure_in_HSE06": {"in_words": "One Cl lies on a 4-fold site of C, with 3 Si at 2.22 to 2.27 Å and 1 C at 2.53 Å. One C lies 0.62 Å from a 4-fold site of Si, with 3 C at 1.56 to 1.57 Å. Those two atoms are 2.53 Å apart.", "atoms_as_element_x_y_z_spin": ["Cl -1.03 0.60 -0.43 0.02", "C 1.03 -0.60 0.43 0.57", "C 0.60 -1.91 -0.29 0.02", "C 0.64 -0.37 1.93 0.00", "C 1.96 0.43 -0.29 0.02", "Si -1.03 2.68 0.33 0.01", "Si -2.84 -0.45 0.33 0.01", "Si -1.04 0.60 -2.70 0.00", "Si 2.10 -2.96 0.26 0.04", "Si 3.62 -0.34 0.26 0.04"]}, "spin_on_all_atoms_by_element": {"HSE06": {"C": 0.7, "Cl": 0.02, "Si": 0.28}, "DD-PBE0": {"C": 0.69, "Cl": 0.02, "Si": 0.29}, "r²SCAN": {"C": 0.69, "Cl": 0.02, "Si": 0.28}, "PBEsol": {"C": 0.65, "Cl": 0.02, "Si": 0.33}, "PBEsol on the mesh": {"C": 0.67, "Cl": 0.02, "Si": 0.31}}, "isotopes": {"¹³C": {"I": "1/2", "γ/2π_MHz/T": 10.708, "natural_abundance_percent": 1.07, "tests_on_radicals": {"with s-like spin": {"all_electron_a_in_HSE06_MHz": 288, "VASP's_error_percent": {"HSE06": 1, "r²SCAN": 9, "PBEsol": 5}}, "with pure p spin": {"all_electron_a_in_HSE06_MHz": 83.2, "VASP's_error_percent": {"HSE06": 5, "r²SCAN": 40, "PBEsol": 19}}, "VASP's_error_in_b_in_HSE06_percent": 3}}, "³⁵Cl": {"I": "3/2", "γ/2π_MHz/T": 4.177, "Q_barn": -0.0817, "natural_abundance_percent": 75.78, "tests_on_radicals": {"with s-like spin": {"all_electron_a_in_HSE06_MHz": 75.1, "VASP's_error_percent": {"HSE06": 2, "r²SCAN": -10, "PBEsol": 9}}, "with pure p spin": {"all_electron_a_in_HSE06_MHz": -17.0, "VASP's_error_percent": {"HSE06": -28, "r²SCAN": 82, "PBEsol": -97}}, "VASP's_error_in_b_in_HSE06_percent": 0}}, "²⁹Si": {"I": "1/2", "γ/2π_MHz/T": -8.465, "natural_abundance_percent": 4.6832, "tests_on_radicals": {"with s-like spin": {"all_electron_a_in_HSE06_MHz": -416, "VASP's_error_percent": {"HSE06": 1, "r²SCAN": -5, "PBEsol": 2}}, "with pure p spin": {"all_electron_a_in_HSE06_MHz": -145, "VASP's_error_percent": {"HSE06": 3, "r²SCAN": -15, "PBEsol": 8}}, "VASP's_error_in_b_in_HSE06_percent": -1}}}, "about_the_shells": "No symmetry was imposed on the runs. The approximate point group has those of the crystal's operations that keep the nearby atoms within 0.07 Å (0.2 Å in a flexible network, if its bonds match), and the main spins and their couplings within 15%, in HSE06 or on a mesh if one was run. Spins and tensors are averaged over it, since the supercell and its k-point often have less symmetry than the defect. Where they split like nuclei by more than that, the group found is too low. A shell is the nuclei of one element that lie about as far from the defect's middle and whose principal values match within about 5% of the largest, by symmetry or by chance. Its values are their mean, and its place, neighbours and axis are those of one of them. Only the defect's own atoms, those with the most spin and the most strongly coupled are given, and none that lies nearly as close to the defect's image in the next cell. The values are for one frozen structure, whose spin can be gathered on fewer atoms than ESR finds. A real centre that hops or tunnels between like distortions shows their average, and one on another of the host's sites may differ.", "approximate_point_group": "Cs", "shells": [{"nucleus": "¹³C", "count": 1, "role": "the defect's own and the one with the most spin in HSE06", "place_Å": "1.03 -0.60 0.43", "neighbours": "3 C at 1.56 to 1.57 Å", "spin_on_each_atom": {"HSE06": 0.572, "DD-PBE0": 0.54, "r²SCAN": 0.58, "PBEsol": 0.45, "PBEsol on the mesh": 0.468}, "spin_in_its_sphere_in_HSE06": {"s": 0.026, "p": 0.332}, "isotropic_a_MHz": {"HSE06": 103, "DD-PBE0": 88.4, "r²SCAN": 158, "PBEsol": 60.7, "PBEsol on the mesh": 63.8}, "core's_part_of_a_in_HSE06_MHz": -73.7, "axial_b_MHz": {"HSE06": 61.0, "DD-PBE0": 58.2, "r²SCAN": 64.7, "PBEsol": 48.3, "PBEsol on the mesh": 50.5}, "principal_values_in_HSE06_MHz": [225, 41.9, 41.8], "axis_of_b_in_HSE06": "0.82 -0.47 0.32"}, {"nucleus": "³⁵Cl", "count": 1, "role": "the defect's own", "place_Å": "-1.03 0.60 -0.43", "from_the_nearest_atom_with_the_most_spin_Å": 2.53, "neighbours": "3 Si at 2.22 to 2.27 Å and 1 C at 2.53 Å", "spin_on_each_atom": {"HSE06": 0.023, "DD-PBE0": 0.022, "r²SCAN": 0.023, "PBEsol": 0.021, "PBEsol on the mesh": 0.022}, "spin_in_its_sphere_in_HSE06": {"s": 0.006, "p": 0.005, "d": 0.003}, "isotropic_a_MHz": {"HSE06": 57.5, "DD-PBE0": 59.7, "r²SCAN": 59.8, "PBEsol": 66.9, "PBEsol on the mesh": 64.7}, "axial_b_MHz": {"HSE06": 1.42, "DD-PBE0": 1.29, "r²SCAN": 1.52, "PBEsol": 0.92, "PBEsol on the mesh": 1.36}, "principal_values_in_HSE06_MHz": [60.3, 56.1, 56.0], "axis_of_b_in_HSE06": "0.73 -0.42 0.53", "quadrupole_coupling_eQVzz/h_MHz": {"HSE06": 25.3, "DD-PBE0": 25.1, "r²SCAN": 25.1, "PBEsol": 24.3, "PBEsol on the mesh": 24.0}, "η_in_HSE06": 0.08}, {"nucleus": "²⁹Si", "count": 1, "place_Å": "-0.96 0.56 2.66", "from_the_nearest_atom_with_the_most_spin_Å": 3.2, "neighbours": "4 C at 1.90 to 1.98 Å", "spin_on_each_atom": {"HSE06": 0.041, "DD-PBE0": 0.041, "r²SCAN": 0.043, "PBEsol": 0.04, "PBEsol on the mesh": 0.039}, "spin_in_its_sphere_in_HSE06": {"s": 0.013, "p": 0.018}, "isotropic_a_MHz": {"HSE06": -116, "DD-PBE0": -119, "r²SCAN": -124, "PBEsol": -124, "PBEsol on the mesh": -121}, "axial_b_MHz": {"HSE06": -6.13, "DD-PBE0": -5.96, "r²SCAN": -6.03, "PBEsol": -5.36, "PBEsol on the mesh": -5.42}, "principal_values_in_HSE06_MHz": [-128, -110, -110], "axis_of_b_in_HSE06": "0.76 -0.44 -0.47"}, {"nucleus": "²⁹Si", "count": 2, "place_Å": "3.62 -0.34 0.26", "from_the_nearest_atom_with_the_most_spin_Å": 2.61, "neighbours": "4 C at 1.87 to 1.91 Å", "spin_on_each_atom": {"HSE06": 0.037, "DD-PBE0": 0.038, "r²SCAN": 0.035, "PBEsol": 0.038, "PBEsol on the mesh": 0.036}, "spin_in_its_sphere_in_HSE06": {"s": 0.006, "p": 0.007, "d": 0.008}, "isotropic_a_MHz": {"HSE06": -56.2, "DD-PBE0": -54.5, "r²SCAN": -58.8, "PBEsol": -49.5, "PBEsol on the mesh": -52.5}, "axial_b_MHz": {"HSE06": -3.45, "DD-PBE0": -3.37, "r²SCAN": -3.58, "PBEsol": -3.06, "PBEsol on the mesh": -2.81}, "principal_values_in_HSE06_MHz": [-63.1, -53.5, -51.9], "axis_of_b_in_HSE06": "-0.51 0.74 -0.45"}, {"nucleus": "²⁹Si", "count": 2, "place_Å": "2.03 2.29 0.28", "from_the_nearest_atom_with_the_most_spin_Å": 3.06, "neighbours": "4 C at 1.88 to 1.94 Å", "spin_on_each_atom": {"HSE06": 0.019, "DD-PBE0": 0.019, "r²SCAN": 0.019, "PBEsol": 0.021, "PBEsol on the mesh": 0.019}, "spin_in_its_sphere_in_HSE06": {"s": 0.003, "p": 0.004, "d": 0.002}, "isotropic_a_MHz": {"HSE06": -30.3, "DD-PBE0": -31.2, "r²SCAN": -32.6, "PBEsol": -33.5, "PBEsol on the mesh": -30.1}, "axial_b_MHz": {"HSE06": -1.84, "DD-PBE0": -1.82, "r²SCAN": -1.96, "PBEsol": -1.68, "PBEsol on the mesh": -1.64}, "principal_values_in_HSE06_MHz": [-34.0, -29.0, -28.0], "axis_of_b_in_HSE06": "0.33 0.76 0.56"}, {"nucleus": "¹³C", "count": 2, "place_Å": "5.14 0.57 -0.39", "from_the_nearest_atom_with_the_most_spin_Å": 4.35, "neighbours": "4 Si at 1.88 to 1.89 Å", "spin_on_each_atom": {"HSE06": 0.017, "DD-PBE0": 0.017, "r²SCAN": 0.017, "PBEsol": 0.018, "PBEsol on the mesh": 0.02}, "spin_in_its_sphere_in_HSE06": {"s": 0.004, "p": 0.008}, "isotropic_a_MHz": {"HSE06": 21.8, "DD-PBE0": 22.5, "r²SCAN": 22.9, "PBEsol": 24.8, "PBEsol on the mesh": 23.7}, "core's_part_of_a_in_HSE06_MHz": -1.03, "axial_b_MHz": {"HSE06": 1.53, "DD-PBE0": 1.53, "r²SCAN": 1.52, "PBEsol": 1.49, "PBEsol on the mesh": 1.78}, "principal_values_in_HSE06_MHz": [24.8, 20.3, 20.2], "axis_of_b_in_HSE06": "0.91 0.31 -0.29"}, {"nucleus": "²⁹Si", "count": 2, "place_Å": "2.10 0.57 2.74", "from_the_nearest_atom_with_the_most_spin_Å": 2.8, "neighbours": "4 C at 1.87 to 1.92 Å", "spin_on_each_atom": {"HSE06": 0.011, "DD-PBE0": 0.01, "r²SCAN": 0.01, "PBEsol": 0.01, "PBEsol on the mesh": 0.011}, "spin_in_its_sphere_in_HSE06": {"s": 0.002, "p": 0.004, "d": 0.001}, "isotropic_a_MHz": {"HSE06": -18.3, "DD-PBE0": -17.4, "r²SCAN": -19.4, "PBEsol": -14.7, "PBEsol on the mesh": -17.9}, "axial_b_MHz": {"HSE06": -1.62, "DD-PBE0": -1.57, "r²SCAN": -1.59, "PBEsol": -1.41, "PBEsol on the mesh": -1.47}, "principal_values_in_HSE06_MHz": [-21.5, -16.9, -16.5], "axis_of_b_in_HSE06": "0.69 0.63 0.34"}, {"nucleus": "¹³C", "count": 2, "place_Å": "1.96 0.43 -0.29", "from_the_nearest_atom_with_the_most_spin_Å": 1.57, "neighbours": "1 C at 1.57 Å and 3 Si at 1.91 to 1.95 Å", "spin_on_each_atom": {"HSE06": 0.015, "DD-PBE0": 0.019, "r²SCAN": 0.01, "PBEsol": 0.027, "PBEsol on the mesh": 0.027}, "spin_in_its_sphere_in_HSE06": {"s": -0.003, "p": -0.008}, "isotropic_a_MHz": {"HSE06": -17.2, "DD-PBE0": -14.6, "r²SCAN": -14.5, "PBEsol": -9.24, "PBEsol on the mesh": -8.24}, "core's_part_of_a_in_HSE06_MHz": 1.19, "axial_b_MHz": {"HSE06": 1.71, "DD-PBE0": 1.8, "r²SCAN": 1.44, "PBEsol": 2.08, "PBEsol on the mesh": 2.15}, "principal_values_in_HSE06_MHz": [-19.8, -17.9, -13.8], "axis_of_b_in_HSE06": "0.76 -0.53 0.37"}], "agreement_between_methods": {"about": "Each is against HSE06. The overlap is 1 − Σ|s − s′|/Σ(|s| + |s′|) over all atoms, and is 1 where their spins are the same. The counts and the mean are over the shells above that have a principal value of 5 MHz or more in HSE06, and the mean is of the changes' sizes, in the principal value whose axis lies nearest to that of HSE06's largest.", "DD-PBE0": {"overlap_of_the_atoms'_spins": 0.97, "shells_with_the_same_sign_of_a": "8 of 8", "same_strongest_shell": true, "mean_change_in_the_largest_principal_value_percent": 5}, "r²SCAN": {"overlap_of_the_atoms'_spins": 0.98, "shells_with_the_same_sign_of_a": "8 of 8", "same_strongest_shell": true, "mean_change_in_the_largest_principal_value_percent": 9}, "PBEsol": {"overlap_of_the_atoms'_spins": 0.87, "shells_with_the_same_sign_of_a": "8 of 8", "same_strongest_shell": true, "mean_change_in_the_largest_principal_value_percent": 17}}, "host_crystal": {"space_group": "P6_3mc", "primitive_cell_Å": ["3.0779 0.0000 0.0000", "-1.5390 2.6655 0.0000", "0.0000 0.0000 10.0772"], "supercell_matrix": [[0, 4, 0], [2, -1, -1], [-5, -2, 0]], "nearest_image_Å": 12.3}, "run_times": ["a rough start in PBEsol or PBEsol+U, an HSE06 relaxation, and the couplings in HSE06 and then in the three other methods, and in PBEsol on a mesh, in VASP (160 atoms): 3,623 s on 16 vCPUs (AMD EPYC)."]}